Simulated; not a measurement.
{"film": "Al3Sc", "face": "Al₃Sc(111)", "precursor": "Sc(acac)3", "co_reactants": ["Al(C2H5)3"], "abbreviations": {"Hacac": "acetylacetone (enol), C5H8O2", "acac": "acetylacetonate, C5H7O2"}, "about": "A calculated cycle of thermal atomic layer deposition (ALD), in growth on one face of the film itself, so it says nothing of nucleation on another material. Its values are calculated, and use a measurement only where they say so. The precursor and the process may never have been tried, and volatility wasn't calculated. * marks an adsorbed species, (g) a gas and (s) a solid. Formulas show which atoms are joined, and no multiple bonds.", "caveat": "In rev-vdW-DF2's tests of this slab with Cl, CO and an adatom, a finer k-mesh than the energies' moved an energy of adsorption by up to 0.03 eV (2.3%), a wider cell (where the site was the same) by 0.04 eV (2.8%), and more held layers by 0.11 eV (7.6%), where the percentages are of those energies' mean size.", "series": ["Thermal ALD on Al₃Sc(111) with Al(C2H5)3, in which the metal's precursor changes", "Thermal ALD on Al₃Sc(111) from Sc(acac)3, in which the co-reactant changes", "Thermal ALD from Sc(acac)3 and Al(C2H5)3, in which the film or its face changes"], "conditions": "Sc(acac)3 at 10 Pa for 2 s, then Al(C2H5)3 at 100 Pa for 10 s, each followed by 5 s in vacuum. Single Al(C2H5)3 units are in equilibrium with larger molecules, which are taken to land as such units with no barrier.", "method": {"slab": "The slab was cut from the crystal at rev-vdW-DF2's lattice (a = 4.094 Å), and is 7.3 Å thick, with its lowest 50% of atoms held and Al and Sc outermost. In rev-vdW-DF2 it had the lowest surface energy of 9 endings of 5 low-index faces that aren't polar, each in its smallest cell, at chemical potentials midway between those of the film's equilibria with its two neighbouring solids.", "dft": "Plane-wave PAW DFT in our DFT code. Each adsorbed fragment and each step was calculated alone on a slab about 11 to 14 Å wide. Learned potentials proposed poses and paths, and rev-vdW-DF2 gave the structures and the adsorbates' harmonic vibrations. r²SCAN+rVV10, optB88-vdW and RPBE are single points on those. optB88-vdW is close kin to rev-vdW-DF2, so their agreement shows little. RPBE has no dispersion, and can leave a molecule unbound on those structures, which acts as a false barrier to its landing, so its kinetics means little for bulky precursors.", "network": "The steps were listed by rule: the loss of each ligand, the scissions of small fragments, chosen transfers of H and of ligands, and the ways to volatile products. A step outside that list may be faster. A metal complex or silane that any of our cycles doses is taken only in the pose in which it lands, even where a step makes it on the face. Some have a form that is lower by 0.2 to about 2 eV, so such a step can be far too slow. A larger ligand breaks down only by the one or two routes that a rough search with the learned potential PET-MAD found easiest, and takes H in one order. That choice matters: for one Ru precursor, adding other cycles' carbon fragments cut the growth 7 to 600 times, and the precursor's own deposition thousands of times. The co-reactant by itself runs on all this cycle's steps, which depend on the precursor's ligands, so its own deposit, and whether growth counts as self-limited, can differ greatly between cycles on one face.", "rates": "Harmonic transition-state theory, on the adsorbates' own modes less a saddle's lowest, with those under 50 cm⁻¹ raised to that, and ideal gases with their full entropy. There's no tunnelling, and equivalent paths count once. Diffusion and a molecule's landing in its adsorbed state are assumed to have no barrier. An atom joins or leaves a solid, with no barrier, as a bare adatom. On a flat face a lone one usually lies well above the solid, so the last ligand may leave more easily at a real step or island. A metal atom can also do so with one of the face's O, as at a kink, and in a further run with one halogen. Either can give etching, which may or may not be real. Where DFT's layers of a compound film's own elements, or of Al or Zn, gather into islands, atoms also pass straight between those and the solids, which can speed etching as well as growth, though a step's values are a lone adatom's. Other atoms first have to leave theirs.", "simulation": "Our own mean-field rate equations, with 15 sites a nm² and nothing fitted to measurements, ran from the clean face for up to 100 cycles. Residues can go on building up for thousands, so even a growth that isn't marked as still changing may later fall, or stop. By-products never return, one with a metal, Si or B but no C or H leaves no faster than its vapour pressure in that functional allows (where it isn't also a reactant, and the calculated solids and 100 Pa of O2 can make it up; RPBE's is often many powers of ten above the others', and can give false etching), and the face keeps its structure. In a cycle, residues stay on top and block the face, and a solid that their chemical potentials favour is only noted. The precursor was also run by itself, on the steps that all its cycles on this face share, and once more with its metal's carbides, nitrides, oxides and phosphides free to grow and one atomic layer of the film within reach. Any carbon of its own can also become graphite, with no barrier, in a third such run, and in no other. In those three its own O, and its N except on a nitride, are crowded as its other fragments are. No other solid has a surface of its own, so the model can miss the growth of an oxide that ends a real window. The cycles ended sooner only where they repeated exactly, or were very slow to integrate. Any others are marked as still changing if their deposit varied by over 5% plus 0.005 atoms a nm² in the last 30, unless they swing. A swing's mean can depend on the time steps. The metal and each calculated compound of the film's two elements can grow, with no barrier to nucleation or to mixing, though a bare metal atom reaches a compound only through its pure solid, and one atomic layer of the earlier film can react in each cycle, or in the whole of a reactant's run by itself. Many windows rest on that depth. Bare foreign adatoms that are under 1e-20 a site name no solid, unless the face also holds islands of them, or bare carbon chains.", "crowding": "A fragment's binding weakens as in DFT's layers of it, or of one with the same two or more atoms other than H, and steeply beyond the densest, which a small cell can make too sharp for a large ligand. Any other, and NH3, is raised by the layer's spreading pressure times its van der Waals footprint, and if it's volatile by at most its binding. Any attraction in DFT's layers is left out, unless single atoms gather into islands. A gas with a calculated vapour pressure counts as volatile above 1e-4 Pa, a sharp switch that can itself start or stop the growth. Only this cycle's own layers lend their curves, so another cycle on this face may crowd the same fragment differently. A molecule that may lie on top of the layer takes almost no room, so one that evaporates slowly can pile up past a layer. A metal complex's saddle is raised as its reactants are, and any other by the mean of its two sides. There are no hydrogen bonds between unlike species, so NH3 and H2O are hindered too much. In 5678 of our rev-vdW-DF2 calculations of a fragment or a saddle in a layer of another, made after this rule was chosen, the mean rise was 0.52 eV, and 0.80 eV by this rule, whose mean error was 0.50 eV (77% of the rises' mean size). 40% of those layers were of O, CO, Cl or F, and 75% on pure metals. A full layer can jam, since a step's products need their whole size in it, which can give a false lack of growth. Growth can be very sensitive to those sizes: making one residue 7% smaller cut one cycle's a hundredfold, and giving fragments that differ only in H their own sizes, in place of one, moved some onsets by over 200 K, in several functionals alike. The model also assumes that H crowds only H, that bare metal atoms crowd only each other, that a co-reactant's own O, N, halogen, Si, B, Al or Zn species crowd only each other (but for O beside a halide or oxide precursor), and that all the rest crowd each other. In DFT's layers those groups do crowd each other. The assumption stands in for a real layer's defects and for reactions on top of it, so the groups' amounts can add up to more than a real face holds. One further run has a single group. Where a layer was calculated in two cells, and its lone fragment binds more strongly in the wider one than in the narrower, that gain is left out, as is any smaller repulsion."}, "checks_against_measurements": ["This model missed our pass mark against published processes (70% of each outcome right, and temperatures within 50 K, better than guessing their median and 75% in order). So did an earlier version, whose cases guided its changes. It ran at its own doses, on flat faces, and is fitted to no case, but wasn't built blind to any. Growth counted, self-limited or not, at any temperature that the paper tried, unless one foreign solid stayed favoured. The figures are rev-vdW-DF2's. Its new cases are too few for a pass. Of 6 processes that grew the metal, it grew it in 3, but all of those are just old cases with one more dose. In 6 that grew an oxide or a nitride, it grew no metal, but nothing else either. For 7 precursors, its temperatures of decomposition were a mean 219 K from the published ones (42% of the absolute temperature; +162 K with its sign), or 120 K (23%; +40 K) if their carbon can become graphite, against 85 K for guessing their median. Many of the published ones are only upper bounds, and one is disputed. On the old cases, which are no test of the changes, it grew the metal in 19 of the 24 that did (RPBE in 4, and rev-vdW-DF2 in 2 if every adsorbate crowds every other), and wrongly in 3 of the 11 that didn't. It was off by 78 K (16%; +58 K) in 18 lowest reported temperatures of growth, against 47 K for guessing, and by 267 K (50%; +255 K) in 8 of decomposition, or 126 K (24%; +37 K) with graphite, against 86 K. Temperatures outside 50 to 650 °C count as those ends, and without graphite 9 of the 15 precursors didn't decompose below 650 °C. Most of the processes that grew the metal burn the ligands of Ru, Rh or Ir, and none confirms the model's growth from a chloride, or of a silicide or an aluminide.", "Against the tabulated enthalpies of 26 whole reactions of 12 precursors (halides, carbonyls and RuO₄), for each molecule of precursor, the mean absolute error was 1.57 eV (47% of the mean size) in rev-vdW-DF2, 1.59 (47%) in r²SCAN+rVV10, 1.94 (57%) in optB88-vdW and 1.76 (52%) in RPBE. Every one was too far uphill in every method, so the methods' spread doesn't show this error. VASP repeated three of them in all but RPBE, and was a further 0.05 to 0.36 eV uphill (2% to 13% of the error). In rev-vdW-DF2, 93 differences between them of over 0.3 eV (5.1 on average) were 15% off, and 95% had the right sign. So rev-vdW-DF2 missed our pass mark (0.5 eV and 15%). For 3 that burn two precursors' ligands, the mean absolute error was 5.53 eV (8.9% of the mean size) in rev-vdW-DF2, 4.46 (7.1%) in r²SCAN+rVV10, 5.67 (9.1%) in optB88-vdW and 4.88 (7.8%) in RPBE. So rev-vdW-DF2 missed our pass mark (the same).", "Against 15 barriers of small molecules on Ru, Rh, Ir and NiAl, derived from measurements (three are those of functionals that match molecular beams, one of them RPBE), the mean absolute error was 0.41 eV (46% of the mean size) in rev-vdW-DF2, 0.50 (55%) in r²SCAN+rVV10, 0.35 (39%) in optB88-vdW and 0.16 (18%) in RPBE. On average rev-vdW-DF2 put the 7 from the gas 0.56 eV (77%) too low, the 5 splittings on the surface 0.29 eV (31%) too low and the 3 recombinations 0.28 eV (22%) too high. In rev-vdW-DF2, 29 differences between them of over 0.2 eV (0.87 on average) were 58% off, and 86% had the right sign. So rev-vdW-DF2 missed our pass mark (0.2 eV and 25%, with differences under 50% off and 85% right in sign). RPBE met it. Trends between faces are barely tested. No measured case had a halogen, a precursor or a large ligand, or was on Mo or a silicide.", "Against 9 binding energies of H, O and small molecules on Ru, Rh and Ir, derived from measurements, the mean absolute error was 0.33 eV (29% of the mean size) in rev-vdW-DF2, 0.49 (43%) in r²SCAN+rVV10, 0.33 (29%) in optB88-vdW and 0.29 (25%) in RPBE. In rev-vdW-DF2, all of them were too strong. RPBE's error is mostly that of NH₃ and two alkanes, which it binds too weakly or not at all. In rev-vdW-DF2, 7 differences between them of over 0.2 eV (0.61 on average) were 25% off, and 100% had the right sign. So rev-vdW-DF2 missed our pass mark (0.2 eV and 25%, with differences under 50% off and 85% right in sign). Trends between faces are barely tested. No measured case had a halogen, a precursor or a large ligand, or was on Mo or a compound."], "this_network": {"fragments": 60, "steps": {"with a saddle": 87, "with no saddle on their lowest proposed path": 2}, "layers": 14}, "how_steps_are_given": "Each functional's list is the reaction energy and the barrier (electronic, in eV), and log10 of the rate constant per second at 200, 300 and 400 °C. All are for the bare face, and count from reactants that lie apart, so crowding changes them. A rate is the constant times each reactant's coverage, and a landing's is for one site at its dose's pressure. The bonds and the prefactor are rev-vdW-DF2's, and the prefactor goes with the electronic barrier at 300 °C. The lists of fastest steps rank only scissions, chosen transfers and desorption, and not additions or most other reverse steps, which may be faster.", "cycle": {"simulation": "rev-vdW-DF2's at 400 °C", "outcome": "the cycles deposit an excess of the co-reactant's metal, with solid C favoured; the co-reactant by itself, from the clean face, goes on depositing its own metal", "route": "A closed route for one unit of film, which doesn't run at any useful rate. It's pieced together from the commonest steps in any of that simulation's cycles, with a preference for taking up a co-reactant and for ordinary by-products.", "net": {"reaction": "Sc(acac)3(g) + 6 Al(C2H5)3(g) → Al3Sc(s) + 3 Al(C2H5)2(acac)(g) + 12 C2H4(g) + 6 H2(g)", "electronic energy, and free energy at 200, 300 and 400 °C with each gas at 1 bar, in eV": {"rev-vdW-DF2": [8.53, -1.38, -3.1, -4.81], "r²SCAN+rVV10": [9.69, -0.22, -1.95, -3.66], "optB88-vdW": [8.75, -1.16, -2.88, -4.59], "RPBE": [7.71, -2.2, -3.93, -5.64]}, "agreement": "The functionals agree on the sign at 300 °C, where they differ by up to 1.98 eV, or 67% of its mean size.", "by_other_methods": {"about": "Enthalpy at 298 K, partly from measurement. The gases and the solid's free atoms are in each method, in Gaussians, with rev-vdW-DF2's vibrations. The atoms condense by their elements' measured enthalpies of sublimation (CRC Handbook, 2000), and a compound forms from its elements in rev-vdW-DF2. It has no spin–orbit coupling, whose lowering of a heavy atom would put deposition further downhill. No rate or simulation uses it. Against the tabulated enthalpies of 12 reductions of gaseous halides and oxides by H₂, the mean absolute error was 0.46 eV (20% of the mean size) in ωB97M-V, 0.55 (23%) in ωB97M(2) and 0.35 (15%) in CCSD(T). So ωB97M-V missed our pass mark (0.5 eV and 15%). On the 26 reactions by which the slabs' methods were checked, the mean absolute error was 0.72 eV (21% of the mean size) in ωB97M-V, 0.85 (25%) in ωB97M(2) and 0.32 (9.4%) in CCSD(T). On the 3 that burn ligands, the mean absolute error was 1.68 eV (2.7% of the mean size) in ωB97M-V, 1.68 (2.7%) in ωB97M(2) and 0.32 (2.1%) in CCSD(T) (on the 1 that gave a value). No scored case had Rh or Ir.", "enthalpy_at_25_°C_eV": {"ωB97M-V": 7.82, "ωB97M(2)": 7.94}}}, "doses": [{"dose": "Sc(acac)3", "sum": "2 Al(s) + Sc(acac)3(g) → 2 Al(acac)* + Sc(acac)*", "steps": [{"step": "Sc(acac)3(g) → Sc(acac)3*", "rev-vdW-DF2": [-2.92, 0.0, 3.6, 3.6, 3.6], "r²SCAN+rVV10": [-3.1, 0.0, 3.6, 3.6, 3.6], "optB88-vdW": [-3.14, 0.0, 3.6, 3.6, 3.6], "RPBE": [0.71, 0.71, -13.2, -11.9, -10.9]}, {"step": "Sc(acac)3* → Sc(acac)2* + acac*", "note": "Its top is the highest of several saddles.", "rev-vdW-DF2": [0.02, 0.54, 7.2, 8.2, 8.9], "r²SCAN+rVV10": [0.1, 0.72, 5.4, 6.7, 7.6], "optB88-vdW": [0.08, 0.58, 6.9, 7.9, 8.7], "RPBE": [0.12, 0.24, 10.4, 10.9, 11.2], "bonds_at_the_saddle": "Sc–O 3.33 Å", "log10_prefactor": 13.0}, {"step": "Sc(acac)2* → Sc(acac)* + acac*", "rev-vdW-DF2": [0.62, 0.76, 5.5, 7.0, 8.0], "r²SCAN+rVV10": [0.66, 0.83, 4.8, 6.4, 7.5], "optB88-vdW": [0.67, 0.76, 5.5, 7.0, 8.0], "RPBE": [-0.34, 0.06, 13.0, 13.1, 13.1], "bonds_at_the_saddle": "Sc–C 3.26 Å", "log10_prefactor": 13.7}, {"step": "Al(s) → Al*", "times": "2", "reaction_energy_eV": {"rev-vdW-DF2": 0.05, "r²SCAN+rVV10": 0.04, "optB88-vdW": -0.02, "RPBE": 0.1}}, {"step": "Al* + acac* → Al(acac)*", "times": "2", "note": "Its top is the highest of several saddles.", "rev-vdW-DF2": [0.1, 0.86, 3.0, 4.5, 5.6], "r²SCAN+rVV10": [0.09, 1.14, 0.0, 2.1, 3.5], "optB88-vdW": [0.13, 0.85, 3.1, 4.6, 5.7], "RPBE": [-0.4, 1.3, -1.6, 0.7, 2.4], "bonds_at_the_saddle": "Al–C 3.24 Å", "log10_prefactor": 12.1}]}, {"dose": "Al(C2H5)3", "sum": "6 Al(C2H5)3(g) + 2 Al(acac)* + Sc(acac)* → Al3Sc(s) + 2 Al(s) + 3 Al(C2H5)2(acac)(g) + 12 C2H4(g) + 6 H2(g)", "steps": [{"step": "Al(C2H5)3(g) → Al(C2H5)3*", "times": "6", "rev-vdW-DF2": [-1.43, 0.0, 4.9, 4.8, 4.8], "r²SCAN+rVV10": [-1.47, 0.0, 4.9, 4.8, 4.8], "optB88-vdW": [-1.49, 0.0, 4.9, 4.8, 4.8], "RPBE": [-0.05, 0.0, -0.3, -0.2, -0.2]}, {"step": "Al(C2H5)3* → Al(C2H5)2* + C2H5*", "times": "6", "rev-vdW-DF2": [-0.34, 0.18, 10.1, 10.4, 10.7], "r²SCAN+rVV10": [-0.45, 0.13, 10.6, 10.9, 11.0], "optB88-vdW": [-0.25, 0.21, 9.7, 10.1, 10.4], "RPBE": [-0.36, 0.24, 9.4, 9.9, 10.2], "bonds_at_the_saddle": "Al–C 2.63 Å", "log10_prefactor": 12.0}, {"step": "Sc(acac)* → Sc* + acac*", "rev-vdW-DF2": [1.34, 1.82, -6.4, -3.1, -0.8], "r²SCAN+rVV10": [1.44, 2.01, -8.4, -4.8, -2.2], "optB88-vdW": [1.34, 1.81, -6.2, -3.0, -0.6], "RPBE": [1.9, 2.52, -13.9, -9.2, -6.0], "bonds_at_the_saddle": "Sc–C 3.76 Å", "log10_prefactor": 12.9}, {"step": "Al(C2H5)2* → Al(C2H5)* + C2H5*", "times": "6", "rev-vdW-DF2": [0.02, 0.78, 3.9, 5.3, 6.3], "r²SCAN+rVV10": [-0.1, 0.72, 4.6, 5.9, 6.8], "optB88-vdW": [0.07, 0.83, 3.4, 4.9, 6.0], "RPBE": [0.06, 0.93, 2.4, 4.1, 5.2], "bonds_at_the_saddle": "Al–C 2.52 Å", "log10_prefactor": 12.2}, {"step": "Al(C2H5)* + acac* → Al(C2H5)(acac)*", "rev-vdW-DF2": [-0.1, 0.44, 7.5, 8.3, 8.8], "r²SCAN+rVV10": [-0.07, 0.49, 7.0, 7.9, 8.5], "optB88-vdW": [-0.13, 0.39, 8.1, 8.8, 9.2], "RPBE": [0.32, 0.9, 2.7, 4.3, 5.4], "bonds_at_the_saddle": "Al–C 3.34 Å", "log10_prefactor": 12.2}, {"step": "Al(C2H5)* → Al* + C2H5*", "times": "5", "rev-vdW-DF2": [0.2, 1.14, 1.5, 3.5, 4.9], "r²SCAN+rVV10": [0.19, 1.31, -0.3, 2.0, 3.7], "optB88-vdW": [0.25, 1.14, 1.5, 3.5, 4.9], "RPBE": [0.58, 1.38, -1.1, 1.4, 3.2], "bonds_at_the_saddle": "Al–C 2.93 Å", "log10_prefactor": 13.5}, {"step": "Al(acac)* + C2H5* → Al(C2H5)(acac)*", "times": "2", "rev-vdW-DF2": [-0.4, 0.59, 6.4, 7.5, 8.3], "r²SCAN+rVV10": [-0.36, 0.63, 6.0, 7.1, 8.0], "optB88-vdW": [-0.51, 0.55, 6.8, 7.9, 8.6], "RPBE": [0.15, 0.69, 5.3, 6.6, 7.5], "bonds_at_the_saddle": "Al–C 2.42 Å", "log10_prefactor": 12.7}, {"step": "Al(C2H5)(acac)* + C2H5* → Al(C2H5)2(acac)*", "times": "3", "rev-vdW-DF2": [0.23, -0.5, 1.9, 3.6], "r²SCAN+rVV10": [0.27, 1.44, -1.8, 0.9, 2.7], "optB88-vdW": [0.19, 1.29, -0.2, 2.1, 3.8], "RPBE": [0.28, 1.43, -1.7, 0.9, 2.8], "bonds_at_the_saddle": "Al–C 2.73 Å", "log10_prefactor": 13.5}, {"step": "Al(C2H5)2(acac)* → Al(C2H5)2(acac)(g)", "times": "3", "rev-vdW-DF2": [1.48, 1.48, 4.4, 7.2, 9.1], "r²SCAN+rVV10": [1.57, 1.57, 3.5, 6.4, 8.4], "optB88-vdW": [1.55, 1.55, 3.7, 6.5, 8.5], "RPBE": [-0.81, 0.0, 13.0, 13.1, 13.1], "log10_prefactor": 20.2}, {"step": "C2H5* → C2H4* + H*", "times": "12", "rev-vdW-DF2": [0.0, 0.81, 6.4, 7.7, 8.7], "r²SCAN+rVV10": [-0.04, 0.92, 5.2, 6.7, 7.8], "optB88-vdW": [-0.01, 0.8, 6.5, 7.8, 8.7], "RPBE": [0.17, 0.78, 6.6, 7.9, 8.8], "bonds_at_the_saddle": "C–H 1.54 Å", "log10_prefactor": 14.8}, {"step": "C2H4* → C2H4(g)", "times": "12", "rev-vdW-DF2": [0.99, 0.99, 6.5, 8.3, 9.5], "r²SCAN+rVV10": [1.14, 1.14, 4.9, 6.9, 8.3], "optB88-vdW": [0.96, 0.96, 6.8, 8.5, 9.7], "RPBE": [0.26, 0.26, 13.0, 13.1, 13.1], "log10_prefactor": 17.0}, {"step": "2 H* → H2*", "times": "6", "note": "Its top is the highest of several saddles.", "rev-vdW-DF2": [0.59, 1.05, 2.3, 4.3, 5.6], "r²SCAN+rVV10": [0.71, 1.14, 1.3, 3.5, 4.9], "optB88-vdW": [0.6, 1.1, 1.8, 3.8, 5.2], "RPBE": [0.52, 1.03, 2.5, 4.4, 5.8], "bonds_at_the_saddle": "H–H 1.01 Å", "log10_prefactor": 13.5}, {"step": "H2* → H2(g)", "times": "6", "rev-vdW-DF2": [0.28, 0.28, 11.8, 12.1, 12.3], "r²SCAN+rVV10": [0.3, 0.3, 11.5, 11.9, 12.2], "optB88-vdW": [0.27, 0.27, 11.9, 12.2, 12.4], "RPBE": [0.09, 0.09, 13.0, 13.1, 13.1], "log10_prefactor": 14.6}, {"step": "Sc* → Sc(s)", "reaction_energy_eV": {"rev-vdW-DF2": -0.43, "r²SCAN+rVV10": -0.4, "optB88-vdW": -0.45, "RPBE": -0.41}}, {"step": "1/2 Sc(s) + Al* → 1/2 ScAl2(s)", "times": "2", "reaction_energy_eV": {"rev-vdW-DF2": -0.8, "r²SCAN+rVV10": -0.86, "optB88-vdW": -0.74, "RPBE": -0.82}}, {"step": "ScAl2(s) + Al* → Al3Sc(s)", "reaction_energy_eV": {"rev-vdW-DF2": -0.48, "r²SCAN+rVV10": -0.39, "optB88-vdW": -0.41, "RPBE": -0.42}}, {"step": "Al* → Al(s)", "times": "2", "reaction_energy_eV": {"rev-vdW-DF2": -0.05, "r²SCAN+rVV10": -0.04, "optB88-vdW": 0.02, "RPBE": -0.1}}]}]}, "competing_reactions": {"fastest_steps_of_each_reactant_and_ligand": {"Sc(acac)3*": [{"step": "Sc(acac)3* → Sc(acac)2* + acac*", "values": "as above"}, {"step": "Sc(acac)3* → Sc(CH3C(O)CHC(CH2)O)(acac)2* + H*", "rev-vdW-DF2": [-0.19, 0.7, 5.9, 6.9, 7.6], "r²SCAN+rVV10": [-0.2, 0.69, 6.0, 7.0, 7.7], "optB88-vdW": [-0.16, 0.7, 5.8, 6.8, 7.6], "RPBE": [0.25, 1.12, 1.3, 3.1, 4.4], "bonds_at_the_saddle": "C–H 1.56 Å", "log10_prefactor": 13.0}, {"step": "Sc(acac)3* → Sc(acac)3(g)", "rev-vdW-DF2": [2.92, 2.92, -8.9, -3.4, 0.4], "r²SCAN+rVV10": [3.1, 3.1, -10.8, -5.0, -1.0], "optB88-vdW": [3.14, 3.14, -11.2, -5.3, -1.2], "RPBE": [-0.71, 0.0, 13.0, 13.1, 13.1], "log10_prefactor": 22.3}], "Al(C2H5)3*": [{"step": "Al(C2H5)3* → Al(C2H5)2* + C2H5*", "values": "as above"}, {"step": "Al(C2H5)3* → Al(C2H5)3(g)", "rev-vdW-DF2": [1.43, 1.43, 3.5, 6.0, 7.8], "r²SCAN+rVV10": [1.47, 1.47, 3.1, 5.7, 7.5], "optB88-vdW": [1.49, 1.49, 2.8, 5.5, 7.3], "RPBE": [0.05, 0.05, 13.0, 13.1, 13.1], "log10_prefactor": 18.6}], "acac*": [{"step": "acac* → CH3CCHC(CH3)O* + O*", "rev-vdW-DF2": [-1.69, 0.28, 9.7, 10.2, 10.5], "r²SCAN+rVV10": [-1.82, 0.28, 9.8, 10.2, 10.5], "optB88-vdW": [-1.75, 0.25, 10.0, 10.4, 10.7], "RPBE": [0.64, 5.9, 7.0, 7.8], "bonds_at_the_saddle": "C–O 1.76 Å", "log10_prefactor": 12.6}, {"step": "acac* → CH3C(O)CHC(CH2)O* + H*", "rev-vdW-DF2": [-0.06, 0.77, 5.8, 7.0, 7.8], "r²SCAN+rVV10": [-0.15, 0.78, 5.7, 6.9, 7.7], "optB88-vdW": [-0.1, 0.81, 5.5, 6.7, 7.5], "RPBE": [0.2, 1.09, 2.4, 4.2, 5.4], "bonds_at_the_saddle": "C–H 1.53 Å", "log10_prefactor": 13.8}], "C2H5*": [{"step": "C2H5* → C2H4* + H*", "values": "as above"}, {"step": "C2H5* → CH3CH* + H*", "rev-vdW-DF2": [-0.35, 0.89, 4.8, 6.2, 7.3], "r²SCAN+rVV10": [-0.41, 0.94, 4.4, 5.9, 7.0], "optB88-vdW": [-0.37, 0.93, 4.5, 6.0, 7.0], "RPBE": [-0.22, 1.0, 3.7, 5.3, 6.5], "bonds_at_the_saddle": "C–H 1.61 Å", "log10_prefactor": 14.1}, {"step": "C2H5* → CH2* + CH3*", "rev-vdW-DF2": [-0.26, 1.8, -5.0, -1.8, 0.5], "r²SCAN+rVV10": [-0.33, 1.92, -6.3, -2.9, -0.4], "optB88-vdW": [-0.3, 1.76, -4.6, -1.5, 0.8], "RPBE": [-0.13, 1.81, -5.1, -1.8, 0.5], "bonds_at_the_saddle": "C–C 2.18 Å", "log10_prefactor": 14.1}]}, "the_precursor_alone": {"about": "One dose and purge of the precursor on the clean face at 400 °C, in rev-vdW-DF2's simulation.", "gases_given_off_less_taken_up_per_nm2": {"H2(g)": 6.0, "Sc(acac)3(g)": -0.8, "CH3CCH(g)": 0.45, "C2H2(g)": 0.23, "CH3C(O)CHCCH2(g)": 0.0056}, "left_on_each_nm2": {"O*": 4.0, "C2*": 3.9, "C*": 0.48, "Sc(acac)*": 0.26, "Al*": 0.13, "Al(acac)*": 0.077}, "one_of_its_routes": "Sc(acac)3(g) → Sc(acac)* + 2 CH3CCH(g) + 3 H2(g) + 2 C2* + 4 O*", "steps": [{"step": "Sc(acac)3(g) → Sc(acac)3*", "values": "as above"}, {"step": "Sc(acac)3* → Sc(acac)2* + acac*", "values": "as above"}, {"step": "Sc(acac)2* → Sc(acac)* + acac*", "values": "as above"}, {"step": "acac* → CH3CCHC(CH3)O* + O*", "times": "2", "values": "as above"}, {"step": "CH3CCHC(CH3)O* → CH3CCHCCH3* + O*", "times": "2", "rev-vdW-DF2": [-1.7, 0.58, 7.4, 8.4, 9.1], "r²SCAN+rVV10": [-1.81, 0.58, 7.4, 8.4, 9.1], "optB88-vdW": [-1.76, 0.55, 7.7, 8.7, 9.3], "RPBE": [-1.49, 0.68, 6.3, 7.5, 8.4], "bonds_at_the_saddle": "C–O 1.81 Å", "log10_prefactor": 13.5}, {"step": "CH3CCHCCH3* → CH3CCHCCH2* + H*", "times": "2", "rev-vdW-DF2": [0.43, 0.95, 4.1, 5.6, 6.7], "r²SCAN+rVV10": [0.46, 1.02, 3.3, 4.9, 6.1], "optB88-vdW": [0.4, 0.95, 4.0, 5.6, 6.6], "RPBE": [0.52, 1.03, 3.2, 4.9, 6.1], "bonds_at_the_saddle": "C–H 1.73 Å", "log10_prefactor": 13.9}, {"step": "CH3CCHCCH2* → CH2CCHCCH2* + H*", "times": "2", "rev-vdW-DF2": [0.25, 0.86, 5.3, 6.6, 7.6], "r²SCAN+rVV10": [0.2, 0.91, 4.8, 6.2, 7.2], "optB88-vdW": [0.24, 0.88, 5.0, 6.4, 7.4], "RPBE": [0.31, 0.92, 4.6, 6.1, 7.1], "bonds_at_the_saddle": "C–H 1.65 Å", "log10_prefactor": 14.2}, {"step": "CH2CCHCCH2* → CH2CCH* + CH2C*", "times": "2", "rev-vdW-DF2": [0.2, 1.09, 2.6, 4.6, 5.9], "r²SCAN+rVV10": [0.21, 1.2, 1.5, 3.7, 5.2], "optB88-vdW": [0.11, 1.05, 3.1, 5.0, 6.3], "RPBE": [0.19, 1.18, 1.8, 3.9, 5.3], "bonds_at_the_saddle": "C–C 2.13 Å", "log10_prefactor": 14.2}, {"step": "CH2C* → CHC* + H*", "times": "2", "rev-vdW-DF2": [0.2, 1.01, 3.8, 5.5, 6.6], "r²SCAN+rVV10": [0.03, 1.01, 3.8, 5.4, 6.6], "optB88-vdW": [0.19, 1.06, 3.3, 5.0, 6.2], "RPBE": [0.46, 1.13, 2.6, 4.4, 5.7], "bonds_at_the_saddle": "C–H 1.57 Å", "log10_prefactor": 14.4}, {"step": "CHC* → C2* + H*", "times": "2", "rev-vdW-DF2": [-0.21, 0.88, 5.0, 6.4, 7.5], "r²SCAN+rVV10": [-0.19, 1.01, 3.7, 5.4, 6.5], "optB88-vdW": [-0.26, 0.89, 4.9, 6.4, 7.4], "RPBE": [-0.07, 0.99, 3.9, 5.5, 6.7], "bonds_at_the_saddle": "C–H 1.58 Å", "log10_prefactor": 14.2}, {"step": "CH2CCH* + H* → CH3CCH*", "times": "2", "rev-vdW-DF2": [-0.27, 0.73, 5.5, 6.9, 7.8], "r²SCAN+rVV10": [-0.25, 0.82, 4.6, 6.1, 7.2], "optB88-vdW": [-0.28, 0.76, 5.2, 6.6, 7.6], "RPBE": [-0.5, 0.7, 5.8, 7.1, 8.0], "bonds_at_the_saddle": "C–H 1.71 Å", "log10_prefactor": 13.3}, {"step": "CH3CCH* → CH3CCH(g)", "times": "2", "rev-vdW-DF2": [2.22, 2.22, -5.9, -1.9, 0.8], "r²SCAN+rVV10": [2.37, 2.37, -7.5, -3.2, -0.3], "optB88-vdW": [2.24, 2.24, -6.1, -2.1, 0.7], "RPBE": [1.42, 1.42, 2.5, 5.1, 6.8], "log10_prefactor": 17.6}, {"step": "2 H* → H2*", "times": "3", "values": "as above"}, {"step": "H2* → H2(g)", "times": "3", "values": "as above"}]}, "by_thermodynamics": {"about": "Each reactant's most favourable overall reaction by itself or with the film, whatever its rate, among the calculated solids and this network's gases, by rev-vdW-DF2's free energy at 300 °C.", "Sc(acac)3": {"reaction": "20/3 Al3Sc(s) + Sc(acac)3(g) → 5 Al4C3(s) + 2 Sc2O3(s) + 11/3 ScH2(s) + 41/6 H2(g)", "electronic energy, and free energy at 200, 300 and 400 °C with each gas at 1 bar, in eV": {"rev-vdW-DF2": [-19.54, -23.54, -23.83, -24.15], "r²SCAN+rVV10": [-22.09, -26.09, -26.38, -26.7], "optB88-vdW": [-23.13, -27.12, -27.42, -27.74], "RPBE": [-10.64, -14.64, -14.93, -15.25]}, "agreement": "The functionals agree on the sign at 300 °C, where they differ by up to 12.49 eV, or 54% of its mean size."}, "Al(C2H5)3": {"reaction": "7/3 Al3Sc(s) + Al(C2H5)3(g) → 2 Al4C3(s) + 7/3 ScH2(s) + 31/6 H2(g)", "electronic energy, and free energy at 200, 300 and 400 °C with each gas at 1 bar, in eV": {"rev-vdW-DF2": [-1.56, -4.49, -4.79, -5.09], "r²SCAN+rVV10": [-1.94, -4.86, -5.16, -5.47], "optB88-vdW": [-2.59, -5.52, -5.81, -6.12], "RPBE": [1.66, -1.27, -1.56, -1.87]}, "agreement": "The functionals agree on the sign at 300 °C, where they differ by up to 4.25 eV, or 98% of its mean size."}}, "decomposition_in_the_gas": {"method": "Single points in Gaussian bases in our DFT code, on PBE0-D3(BJ) structures, for the single steps that a search with the learned potential OrbMol-v2 found likeliest. Saddles have transition-state theory's rates, and bonds that break without one a ceiling, from rejoining at every collision. The rates are for 10 Pa of the vapour in 100 Pa of N2, and are forward ones alone, so less is lost where the products rejoin. Surfaces, chains and routes of several steps aren't counted, and can be far faster. Against 5 measured rates of silanes' and aluminium alkyls' eliminations at high pressure, the rates were off by a mean factor of 18.1 in ωB97M-V, 19.8 in PBE0-D3(BJ) and 86.0 in r²SCAN-D4. As free-energy barriers, in ωB97M-V, 8 differences between them of over 0.2 eV (0.68 on average) were 29% off, and 100% had the right sign. So ωB97M-V missed our pass mark (tenfold, with differences under 50% off and 85% right in sign). No transition metal's rate was checked, nor the slowing at low pressure. These rates aren't in the simulation.", "Sc(acac)3": {"fastest_at_400_°C": "Sc(acac)3 → Sc(CH3C(O)CHC(CH2)O)(acac) + Hacac", "log10 of a ceiling on the calculated channels' forward rate per second at 200, 300 and 400 °C": {"ωB97M-V": [-12.7, -7.0, -3.0], "PBE0-D3(BJ)": [-10.7, -5.3, -1.6], "r²SCAN-D4": [-11.4, -6.0, -2.1], "ωB97M(2)": [-13.0, -7.3, -3.2]}}, "Al(C2H5)3": {"fastest_at_400_°C": "Al(C2H5)3 → AlH(C2H5)2 + C2H4", "log10 of the calculated channels' forward rate per second at 200, 300 and 400 °C": {"ωB97M-V": [-1.5, 1.0, 2.8], "PBE0-D3(BJ)": [-0.8, 1.6, 3.3], "r²SCAN-D4": [0.5, 2.6, 4.2], "ωB97M(2)": [-2.0, 0.6, 2.4], "CCSD(T)": [-1.8, 0.8, 2.6]}}}}, "simulated_growth": {"about": "Simulated every 25 °C. Growth is the metal's atoms a nm² in the last cycle, and counts from 0.15. It's unlimited, as in chemical vapour deposition, if it's over 30 or if a dose of the precursor by itself still deposits over a quarter as much after 200 to 1,900 s of it, on the shared steps, which lack any traps or routes that this cycle's add. That deposit may then still be changing, by tenfold or more. What one reactant deposits otherwise is named at about that share, and etching is a net loss of the metal. Such rates assume an endless supply of gas. Self-limited growth needn't be saturated, since the cycle may clear the residues that stop a reactant by itself. A window is where growth is self-limited, the metal's share of the deposit is within 9 at.% of the film's, the precursor doesn't go on depositing with its residues, and no foreign solid is named. One is named only if it's favoured at the end of every dose (in unlimited growth, of the precursor's), among the elements and the incomplete set of compounds, nearly all binary, that were calculated. The face also has to hold over one atom a nm² of each of its foreign elements, even if only in whole ligands, so a solid may be favoured within a window too. Of several, the one that gains most for each of its atoms is named, though another may be more stable. All four functionals put every checked deposition from a halide, a carbonyl or RuO4 too far uphill, by about half of its enthalpy's mean size, so a lack of growth, or etching, may be false even where they agree.", "doubt": "The precursor's carbon has no sink in the model's main runs, so any that stays shuts the face, and limits the growth by assumption. A lack of deposition by the precursor alone, or a window's upper end, is therefore no sign that it's stable. In the other limit, if its carbon can also become graphite with no barrier, which may be too easy, the precursor alone still stops up to 650 °C in rev-vdW-DF2. Other residues, or fragments that don't reach bare C, can still shut the face, so that is no sign of stability either.", "rev-vdW-DF2": {"outcomes": {"50 to 100 °C": "no growth of Al3Sc, with solid Sc2O3 favoured", "125 to 300 °C": "no growth of Al3Sc, with solid C favoured", "325 to 350 °C": "no growth of Al3Sc, with solid C favoured; the co-reactant by itself, from the clean face, goes on depositing its own metal", "375 to 650 °C": "the cycles deposit an excess of the co-reactant's metal, with solid C favoured; the co-reactant by itself, from the clean face, goes on depositing its own metal"}, "°C": [100, 150, 200, 250, 300, 350, 400], "Sc in a cycle": [0, 0, 0, 0, 0, 0, 0], "Al in a cycle": [0, 0, 0, 0.021, 0.74, 0.97, 5.6], "Sc from the precursor alone, with no sink for its carbon": [0, 0, 0, 0, 0, 0, 0], "Sc from the precursor alone, if its residues can form solids, and its carbon graphite, with no barrier": [0, 0, 0, 0, 0, 0.016, 0.012], "atoms from Al(C2H5)3 alone, in one dose after a long exposure of the clean face": [0.011, 0, 0, 0, 0.13, 1.2, 8.6], "still_changing_in_the_last_cycle": "250, 300 to 325 and 625 to 650 °C", "C left in broken ligands by its first dose": [8.2, 8.1, 6.8, 6.8, 6.9, 7.2, 8.4], "at_350_°C_where_the_cycles_give_no_growth": {"left_on_each_nm2": {"Al*": 14, "C2*": 5.1, "O*": 3.4, "Al(C2H5)*": 2.4}}}, "r²SCAN+rVV10": {"outcomes": {"50 to 150 °C": "no growth of Al3Sc, with solid Sc2O3 favoured", "175 to 350 °C": "no growth of Al3Sc, with solid C favoured", "375 to 400 °C": "no growth of Al3Sc, with solid C favoured; the co-reactant by itself, from the clean face, goes on depositing its own metal", "425 to 650 °C": "the cycles deposit an excess of the co-reactant's metal, with solid C favoured; the co-reactant by itself, from the clean face, goes on depositing its own metal"}, "°C": [100, 150, 200, 250, 300, 350, 400], "Sc in a cycle": [0, 0, 0, 0, 0, 0, 0], "Al in a cycle": [0, 0, 0, 0, 0, 0.39, 0.85], "Sc from the precursor alone, with no sink for its carbon": [0, 0, 0, 0, 0, 0, 0.0094], "Sc from the precursor alone, if its residues can form solids, and its carbon graphite, with no barrier": [0, 0, 0, 0, 0, 0, 0.017], "atoms from Al(C2H5)3 alone, in one dose after a long exposure of the clean face": [0, 0, 0, 0, 0, 0.11, 1.2], "still_changing_in_the_last_cycle": "325 to 375 °C", "C left in broken ligands by its first dose": [8.2, 8.1, 7.8, 6.7, 6.7, 6.8, 7.1], "at_400_°C_where_the_cycles_give_no_growth": {"left_on_each_nm2": {"Al*": 14, "C2*": 4.5, "O*": 3.3, "Al(C2H5)*": 3.0}, "most_limiting_step": "The face is still slowly filling with C, of which the doses remove less than they bring."}}, "optB88-vdW": {"outcomes": {"50 to 100 °C": "no growth of Al3Sc, with solid Sc2O3 favoured", "125 to 300 °C": "no growth of Al3Sc, with solid C favoured", "325 to 350 °C": "no growth of Al3Sc, with solid C favoured; the co-reactant by itself, from the clean face, goes on depositing its own metal", "375 to 650 °C": "the cycles deposit an excess of the co-reactant's metal, with solid C favoured; the co-reactant by itself, from the clean face, goes on depositing its own metal"}, "°C": [100, 150, 200, 250, 300, 350, 400], "Sc in a cycle": [0, 0, 0, 0, 0, 0, 0], "Al in a cycle": [0, 0, 0, 0.1, 0.63, 0.75, 4.9], "Sc from the precursor alone, with no sink for its carbon": [0, 0, 0, 0, 0, 0, 0], "Sc from the precursor alone, if its residues can form solids, and its carbon graphite, with no barrier": [0, 0, 0, 0, 0, 0.019, 0.0071], "atoms from Al(C2H5)3 alone, in one dose after a long exposure of the clean face": [0.021, 0, 0, 0, 0.018, 1.0, 7.4], "still_changing_in_the_last_cycle": "50, 250, 300 to 325 and 650 °C", "C left in broken ligands by its first dose": [8.3, 8.0, 6.9, 6.9, 6.8, 7.2, 8.8], "at_350_°C_where_the_cycles_give_no_growth": {"left_on_each_nm2": {"Al*": 14, "C2*": 5.0, "O*": 3.5, "Al(C2H5)*": 3.5}}}, "RPBE": {"outcomes": {"50 to 425 °C": "no growth of Al3Sc", "450 to 650 °C": "no growth of Al3Sc; the co-reactant by itself, from the clean face, goes on depositing its own metal"}, "°C": [100, 150, 200, 250, 300, 350, 400], "Sc in a cycle": [0, 0, 0, 0, 0, 0, 0], "Al in a cycle": [0, 0, 0, 0, 0, 0, 0.0052], "Sc from the precursor alone, with no sink for its carbon": [0, 0, 0, 0, 0, 0, 0], "Sc from the precursor alone, if its residues can form solids, and its carbon graphite, with no barrier": [0, 0, 0, 0, 0, 0, 0], "atoms from Al(C2H5)3 alone, in one dose after a long exposure of the clean face": [0, 0, 0, 0.038, 0.06, 0.089, 0.12], "still_changing_in_the_last_cycle": "425 to 475 °C", "C left in broken ligands by its first dose": [0, 0, 0, 0, 0, 0, 0], "at_400_°C_where_the_cycles_give_no_growth": {"left_on_each_nm2": {"Al*": 12, "C*": 0.27}}}, "rev-vdW-DF2, if every adsorbate crowds every other": {"50 °C": "no growth of Al3Sc, with solid Al2O3 favoured", "75 °C": "no growth of Al3Sc, with solid Sc2O3 favoured", "100 to 175 °C": "no growth of Al3Sc, with solid C favoured", "200 to 225 °C": "no growth of Al3Sc, with solid C favoured; the co-reactant by itself, from the clean face, goes on depositing its own metal", "250 to 650 °C": "the cycles deposit an excess of the co-reactant's metal, with solid C favoured; the co-reactant by itself, from the clean face, goes on depositing its own metal"}}, "one_simulated_cycle": {"about": "Cycle 100 of rev-vdW-DF2's simulation at 400 °C, on each nm². Only the largest amounts are given.", "doses": [{"dose": "Sc(acac)3", "gases_given_off_less_taken_up": {"C2H4(g)": 0.24, "H2(g)": 0.13, "Al(C2H5)3(g)": 0.055, "C2H2(g)": 0.0063}, "left_after_its_purge": {"Al*": 14, "C2*": 4.7, "O*": 4.1, "Al(C2H5)*": 0.89, "C*": 0.38}, "change_in_solids": {"Al(s)": 0.35}}, {"dose": "Al(C2H5)3", "gases_given_off_less_taken_up": {"C2H4(g)": 16, "H2(g)": 8.7, "Al(C2H5)3(g)": -5.7, "C2H2(g)": 0.41}, "left_after_its_purge": {"Al*": 14, "C2*": 4.7, "O*": 4.1, "Al(C2H5)*": 1.3, "C*": 0.38}, "change_in_solids": {"Al(s)": 5.2}}]}, "simulated_window_up_to_400_°C": {"rev-vdW-DF2": "none", "r²SCAN+rVV10": "none", "optB88-vdW": "none", "RPBE": "none", "agreement": "No functional has one.", "rev-vdW-DF2, if every adsorbate crowds every other": "none"}}